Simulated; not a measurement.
{"formula": "NiCu4Au2", "space_group": "I4/mmm", "property": "orbital make-up of the electronic states", "method": {"name": "r²SCAN, with Löwdin's projections of the states", "program": "our DFT code", "known_error": "In our tests on 61 crystals, our DFT code and VASP agreed within 0.05 eV on a centre and 1 point on a share nine times in ten, but another choice of orbitals often changes a share by 10 to 60% of itself, and typically moves a centre by 0.1 eV, or by 0.3 for an early metal's d and 0.7 for a metal's p."}, "notes": ["Our DFT code projects the states on free atoms' orbitals, made orthogonal by Löwdin's method, and our own script averages over energy, so counts and shares are approximate.", "A shell's centre is the mean energy of the middle 80% of its filled states, over all its element's atoms, and its marks are the means around their 10% and 90% points. Its count includes its share of the bonds, so a formally empty shell has one too.", "Energies are from the Fermi level, and states are counted down to −12 eV. A shell may have gaps between its marks, so its centre is a mean and needn't be a level. Weight in a distant band can pull a mark far out, and the centre too.", "Densities of states are of both spins, and are converged to about 5%, except beside narrow peaks and in dips. Those at the Fermi level are averaged over about 0.1 eV, so beside a steep edge they take in its tail.", "These states are calculated without spin–orbit coupling, which would split Au 5d."], "caution": "Some of these results are doubtful; see the notes after them.", "values": {"filled_shells": {"Ni 3d": {"electrons_per_atom": 9.0, "centre_eV": -1.26, "lower_mark_eV": -3.5, "upper_mark_eV": -0.5}, "Cu 3d": {"electrons_per_atom": 9.8, "centre_eV": -2.63, "lower_mark_eV": -4.3, "upper_mark_eV": -1.6}, "Au 5d": {"electrons_per_atom": 9.7, "centre_eV": -4.94, "lower_mark_eV": -6.2, "upper_mark_eV": -2.3}}, "states_at_the_fermi_level_per_eV_per_atom": 0.4, "mean_states_per_eV_per_atom_in_ranges_from_the_fermi_level": {"−1.5 to 0 eV": 1.03, "−0.3 to 0 eV": 0.41, "0 to 0.3 eV": 0.39, "0 to 1.5 eV": 0.31}, "shares_at_the_fermi_level_percent": {"Ni 3d": 29, "Cu 3d": 20, "Au 5d": 6, "the rest": 45}, "states_at_the_fermi_level_per_eV_per_atom_of_its_element": {"Ni 3d": 0.81, "Cu 3d": 0.14, "Au 5d": 0.09}}, "structure": {"cell": {"a": 5.138, "c": 7.481}, "sites": [["Ni", "2a", 0, 0, 0], ["Cu", "8f", 0.25, 0.25, 0.25], ["Au", "4c", 0, 0.5, 0]], "relaxed_in": "r²SCAN", "starting_structure": "a calculated one from the Alexandria database"}, "ground_state": {"method": "r²SCAN", "program": "our DFT code", "energy_above_hull_meV_per_atom": 103, "magnetic_order": "none"}, "notes_on_the_results": {"notes": ["Within 1.5 eV of the Fermi level the density of states, per eV and atom and averaged over about 0.1 eV, is highest (2.05) at −0.95 eV. It stays above half of that from −1.13 to −0.58 eV. Within 1.5 eV of the Fermi level it is lowest (0.26) at +1.30 eV.", "The rest of the states lies in shells that aren't named, such as most elements' outer s, or in no orbital, as between the atoms. At the Fermi level it is so large that the named shells are a poor description. Most metals' empty p shells aren't projected on, so their neighbours' counts and shares take in part of that weight."]}, "run_times": {"this_property": ["Our DFT code, r²SCAN single point with density of states (7 atoms, 10×10×10 k-mesh, 18×18×18 k-mesh for the density of states): 18 s on 16 vCPUs (Intel Xeon)."]}}